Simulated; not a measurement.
{"formula": "BiHg4S2Cl5", "space_group": "P2_1", "property": "electric field gradients and quadrupole couplings", "method": {"name": "r²SCAN+rVV10", "program": "dft", "known_error": "These runs use's own PAW data, which differ from the ground state's."}, "notes": ["Spin–orbit coupling is left out, which can move the gradients at and beside Bi and Hg. In our tests it moved some heavy elements' by next to nothing, and Bi's in Bi₂Se₃ by over half.", "The remaining notes are on the crystal's structure and ground state.", "Without spin–orbit coupling, the gap in r²SCAN+rVV10 of a compound of Pb, Bi or Po can be far wider than the real one, as it is in PbTe and Bi₂Te₃.", "With spin–orbit coupling a gap in r²SCAN+rVV10 is usually too narrow, so it needn't be nearer the real one than the gap without."], "caution": "The crystal's structure or ground state is in some doubt; see the notes after the results.", "structure": {"cell": {"a": 7.999, "b": 10.413, "c": 8.72, "beta": 112.01}, "sites": [["Bi", "2a", 0.0024, 0, 0.0097], ["Hg", "2a", -0.0009, 0.2462, 0.5245], ["Hg", "2a", 0.3118, 0.0002, 0.5176], ["Hg", "2a", 0.4259, 0.748, 0.8246], ["Hg", "2a", 0.4497, 0.2402, 0.8572], ["S", "2a", 0.3107, 0.7686, 0.518], ["S", "2a", 0.3044, 0.2293, 0.5517], ["Cl", "2a", 0.0225, 0.2504, 0.9244], ["Cl", "2a", 0.0913, 0.9557, 0.7512], ["Cl", "2a", 0.1068, 0.5256, 0.7269], ["Cl", "2a", 0.3416, 0.4968, 0.1911], ["Cl", "2a", 0.3646, -0.0004, 0.2046]], "relaxed_in": "r²SCAN+rVV10", "starting_structure": "a calculated one from the Materials Project"}, "values": {"sites": {"Bi": {"Vzz_1e21_V_per_m2": 18.5, "asymmetry": 0.09, "Vzz_axis": "along b (towards a neighbouring Cl)", "isotope": "209Bi", "quadrupole_coupling_size_MHz": 189, "highest_NQR_line_MHz": 31.4}, "Hg1": {"Vzz_1e21_V_per_m2": -65.6, "asymmetry": 0.03, "isotope": "201Hg", "quadrupole_coupling_size_MHz": 614, "highest_NQR_line_MHz": 307}, "Hg2": {"Vzz_1e21_V_per_m2": -57.6, "asymmetry": 0.24, "isotope": "201Hg", "quadrupole_coupling_size_MHz": 539, "highest_NQR_line_MHz": 272}, "Hg3": {"Vzz_1e21_V_per_m2": -60.3, "asymmetry": 0.1, "isotope": "201Hg", "quadrupole_coupling_size_MHz": 564, "highest_NQR_line_MHz": 283}, "Hg4": {"Vzz_1e21_V_per_m2": -62.9, "asymmetry": 0.08, "isotope": "201Hg", "quadrupole_coupling_size_MHz": 588, "highest_NQR_line_MHz": 295}, "S1": {"Vzz_1e21_V_per_m2": -6.77, "asymmetry": 0.46, "isotope": "33S", "quadrupole_coupling_size_MHz": 11.4, "highest_NQR_line_MHz": 5.87}, "S2": {"Vzz_1e21_V_per_m2": -7.19, "asymmetry": 0.56, "isotope": "33S", "quadrupole_coupling_size_MHz": 12.1, "highest_NQR_line_MHz": 6.34}, "Cl1": {"Vzz_1e21_V_per_m2": 13.3, "asymmetry": 0.35, "isotope": "35Cl", "quadrupole_coupling_size_MHz": 26.2, "highest_NQR_line_MHz": 13.4}, "Cl2": {"Vzz_1e21_V_per_m2": 10.8, "asymmetry": 0.19, "isotope": "35Cl", "quadrupole_coupling_size_MHz": 21.4, "highest_NQR_line_MHz": 10.8}, "Cl3": {"Vzz_1e21_V_per_m2": 6.33, "asymmetry": 0.19, "isotope": "35Cl", "quadrupole_coupling_size_MHz": 12.5, "highest_NQR_line_MHz": 6.29}, "Cl4": {"Vzz_1e21_V_per_m2": 11.6, "asymmetry": 0.25, "isotope": "35Cl", "quadrupole_coupling_size_MHz": 22.9, "highest_NQR_line_MHz": 11.6}, "Cl5": {"Vzz_1e21_V_per_m2": 5.99, "asymmetry": 0.45, "isotope": "35Cl", "quadrupole_coupling_size_MHz": 11.8, "highest_NQR_line_MHz": 6.11}}}, "ground_state": {"method": "r²SCAN+rVV10", "program": "dft", "energy_above_hull_meV_per_atom": 0, "magnetic_order": "none"}, "notes_on_the_results": {"notes": ["The gradients are for atoms at rest. Vzz is the tensor's principal value of largest size. A coupling is the size of eQVzz/h, for the isotope's tabulated quadrupole moment Q (Stone, IAEA, INDC(NDS)-0833, 2021, and for Bi arXiv:2503.19488). A site's number counts its element's sites in the structure's order.", "Among the atoms of Bi, Vzz lies along 2 different directions.", "By Löwdin's projections in the DFT code, Bi's p orbital along the axis of Vzz holds 0.58 electrons, and the two across it 0.62 each on average. These counts move charge from anions to cations, so they compare only between sites with like neighbours, and to about 0.03 electron. In our tests an imbalance of under 0.2 electron followed the gradient poorly.", "We haven't compared a gradient at Hg1, Hg2, Hg3 and Hg4 with measurement, so the known error doesn't cover it.", "The remaining notes are on the crystal's structure and ground state.", "The ground state's band edges weren't searched for again with spin–orbit coupling, so its gap with that may be too wide."]}, "run_times": {"this_property": ["r²SCAN+rVV10 single point with electric field gradients (24 atoms, 60 k-points): 76 s on 4 vCPUs (Intel Xeon).", "r²SCAN+rVV10 single point (24 atoms, 60 k-points): 46 s on 16 vCPUs (AMD EPYC).", "Together these used 17 vCPU-minutes."]}}